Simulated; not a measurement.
{"formula": "Ba3Pd4Zn2", "space_group": "C2/m", "property": "electric field gradients and quadrupole couplings", "method": {"name": "r²SCAN", "program": "our DFT code", "known_error": "In our tests on 74 crystals, 83 quadrupole couplings of various elements lay typically 10% from the measured ones, and within 25% four times in five, though small ones can be far off."}, "notes": ["The gradients are for atoms at rest. Vzz is the tensor's principal value of largest size. A coupling is the size of eQVzz/h, for the isotope's tabulated quadrupole moment Q (Stone, IAEA, INDC(NDS)-0833, 2021). A site's number counts its element's sites in the structure's order."], "caution": "Some of these results are doubtful; see the notes after them.", "structure": {"cell": {"a": 11.38, "b": 4.474, "c": 9.069, "beta": 101.02}, "sites": [["Ba", "2a", 0, 0, 0], ["Ba", "4i", 0.3797, 0, 0.616], ["Pd", "4i", 0.0932, 0, 0.6468], ["Pd", "4i", 0.2624, 0, 0.912], ["Zn", "4i", 0.3191, 0, 0.2069]], "relaxed_in": "r²SCAN", "starting_structure": "a guess, made by putting other elements into another crystal's structure, and relaxing or resizing it with learned potentials"}, "values": {"sites": {"Ba1": {"Vzz_1e21_V_per_m2": -15.6, "asymmetry": 0.42, "isotope": "137Ba", "quadrupole_coupling_size_MHz": 89.2, "highest_NQR_line_MHz": 45.9}, "Ba2": {"Vzz_1e21_V_per_m2": -8.16, "asymmetry": 0.85, "isotope": "137Ba", "quadrupole_coupling_size_MHz": 46.5, "highest_NQR_line_MHz": 25.9}, "Pd1": {"Vzz_1e21_V_per_m2": 10.4, "asymmetry": 0.84, "isotope": "105Pd", "quadrupole_coupling_size_MHz": 166, "highest_NQR_line_MHz": 45.0}, "Pd2": {"Vzz_1e21_V_per_m2": 9.91, "asymmetry": 0.07, "isotope": "105Pd", "quadrupole_coupling_size_MHz": 158, "highest_NQR_line_MHz": 47.4}, "Zn": {"Vzz_1e21_V_per_m2": 7.5, "asymmetry": 0.44, "Vzz_axis": "at 81° to its shortest bond (to Pd)", "isotope": "67Zn", "quadrupole_coupling_size_MHz": 22.1, "highest_NQR_line_MHz": 6.41}}}, "ground_state": {"method": "r²SCAN", "program": "our DFT code", "energy_above_hull_meV_per_atom": 27, "magnetic_order": "none"}, "notes_on_the_results": {"notes": ["The gradient at Pd1 and Pd2 is what is left of large parts that cancel. In our repeats of gradients over 0.3 × 10²¹ V/m² that passed our other checks, our DFT code's and VASP's sizes differed by over a quarter at 3 of 36 sites of Pd and 12 of 55 of Pt.", "At Ba1, Ba2, Pd1 and Pd2, a coarser mesh of k-points may change the gradient by up to a quarter, or by 0.04 × 10²¹ V/m² where it is small.", "Where the asymmetry is near 1, Vzz's sign and axis say little."]}, "run_times": {"this_property": ["Our DFT code, r²SCAN single point with electric field gradients, 2 runs (9 atoms): 26 s (800 k-points) and 33 s (1,920 k-points) on 16 vCPUs (AMD EPYC)."]}}